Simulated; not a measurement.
{"formula": "Gd2W4O15", "space_group": "P-1", "property": "Mössbauer parameters", "of": {"nucleus": "155Gd"}, "method": {"name": "r²SCAN", "program": "dft", "known_error": "In our tests its isomer shifts missed 17 measured ones by 0.02 mm/s on average, of a range of 0.7."}, "notes": ["The parameters are for atoms at rest. Velocities are for the γ ray of 86.5 keV. The coupling is eQVzz, for the ground level's tabulated quadrupole moment Q of +1270 mb (Stone, IAEA, INDC(NDS)-0833, 2021). A site's number counts its element's sites in the structure's order.", "The isomer shift is against a source in SmPd₃, from the density at the nucleus by a straight line that is fitted to the measured shifts of 17 sites. Thirteen of those sites are in closely related silicides, and none is in an oxide. In our tests on three metals, Vzz was 0.4 to 1.6 times the measured one.", "Spin–orbit coupling is left out, which can move the gradients at and beside Gd and W. In our tests it moved some heavy elements' by next to nothing, and Bi's in Bi₂Se₃ by over half.", "The gradients are those of the magnetic state, whose order, uneven filling of the orbitals or slight distortion can give a site a gradient or an asymmetry that the structure's symmetry forbids.", "The remaining notes are on the crystal's structure and ground state.", "In a wide-gap oxide of Ti, V, Nb, Ta, Mo or W, the gap in r²SCAN is typically 0 to 15% below the measured edge of absorption, by our tests.", "r²SCAN can choose the wrong magnetic order, or give one to a crystal that really has none."], "caution": "The crystal's structure or ground state is in some doubt; see the notes after the results.", "structure": {"cell": {"a": 7.188, "b": 7.486, "c": 11.753, "alpha": 89.46, "beta": 83.36, "gamma": 83.78}, "sites": [["Gd", "2i", 0.1732, 0.0963, 0.2213], ["Gd", "2i", 0.2582, 0.5868, 0.78], ["W", "2i", 0.0666, 0.7662, 0.4811], ["W", "2i", 0.2206, 0.5816, 0.1274], ["W", "2i", 0.2715, 0.0813, 0.872], ["W", "2i", 0.4101, 0.3328, 0.4586], ["O", "2i", 0.0729, 0.4106, 0.181], ["O", "2i", 0.0882, 0.7338, 0.6296], ["O", "2i", 0.1164, 0.9684, 0.4054], ["O", "2i", 0.155, 0.9031, 0.8167], ["O", "2i", 0.1473, 0.7973, 0.1876], ["O", "2i", 0.1744, 0.2711, 0.5424], ["O", "2i", 0.1983, 0.1131, 0.0195], ["O", "2i", 0.1987, 0.578, 0.4135], ["O", "2i", 0.213, 0.6013, 0.9787], ["O", "2i", 0.2279, 0.2897, 0.8011], ["O", "2i", 0.3737, 0.2452, 0.324], ["O", "2i", 0.4202, 0.5021, 0.5998], ["O", "2i", 0.453, 0.5098, 0.1538], ["O", "2i", 0.4251, 0.827, 0.496], ["O", "2i", 0.4851, -0.0125, 0.1493]], "relaxed_in": "r²SCAN", "starting_structure": "a calculated one from the Materials Project"}, "values": {"sites": {"Gd1": {"isomer_shift_mm_per_s": 0.59, "quadrupole_coupling_mm_per_s": -2.85, "Vzz_1e21_V_per_m2": -6.48, "asymmetry": 0.63, "Vzz_axis": "at 40° to its shortest bond (to O)"}, "Gd2": {"isomer_shift_mm_per_s": 0.58, "quadrupole_coupling_mm_per_s": 8.09, "Vzz_1e21_V_per_m2": 18.4, "asymmetry": 0.32, "Vzz_axis": "at 39° to its shortest bond (to O)"}}, "mean_isomer_shift_mm_per_s": 0.59}, "ground_state": {"method": "r²SCAN", "program": "dft", "energy_above_hull_meV_per_atom": 29, "magnetic_order": "antiferromagnetic", "kind_of_order_is_decided_in_this_method": false}, "notes_on_the_results": {"notes": ["No hyperfine field is given, since in our tests at Eu and Gd its contact part was 3 to 8 times the whole measured field.", "The remaining notes are on the crystal's structure and ground state.", "The crystal's relaxation moved far from the starting structure.", "The magnetic order is undecided, since the lowest states are too close to rank with confidence."]}, "run_times": {"this_property": ["r²SCAN single point with electric field gradients (42 atoms, 72 k-points, spin-polarised): 4.4 min on 16 vCPUs (AMD EPYC)."]}}